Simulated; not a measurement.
{"formula": "AgVF6", "space_group": "C2/m", "property": "Seebeck coefficient against doping and temperature", "of": {"carriers": "electrons"}, "method": {"name": "Boltzmann equation at a constant relaxation time, on r²SCAN's bands with spin–orbit coupling", "program": "The DFT code and BoltzTraP2 26.3.1", "known_error": "In our only tests with gaps over 1 eV in r²SCAN, on three oxides and TiCoSb, whose gaps reach 2.2 eV, it fell short of all 14 measured coefficients, typically by a third."}, "notes": ["BoltzTraP2 interpolated the bands from 244 k-points that symmetry leaves distinct, and misses further points near the edges by about 1 meV.", "Each mass is that of one parabolic band with as many electrons and the same conductivity or Seebeck coefficient. Those are of the electrons alone, and count the undoped crystal's own among them.", "The values without an axis are for grains of all orientations side by side. In so low a symmetry the axes are the conductivity's principal ones, which are found anew at each doping and temperature.", "While one sign of carrier conducts, the coefficient depends on how the relaxation time changes with energy, and not on its length. The second set of values has scattering in proportion to the density of states, which in doped crystals missed measurements by more, nearly always falling short, and sometimes had the wrong sign.", "Doping only moves the Fermi level in the static crystal's bands, which is crude at 10²¹ per cm³. Phonon drag and polarons are left out, and whether the crystal can be so doped or so heated isn't calculated.", "The remaining notes are on the crystal's structure and ground state.", "r²SCAN puts Cu's and Ag's filled d levels too high, so such a compound's gap is typically 1 to 2 eV too narrow, and can close."], "caution": "Some of these results are doubtful; see the notes after them.", "values": {"net_doping_per_cm3": [1e+18, 1e+19, 1e+20, 1e+21], "seebeck_coefficient_microvolt_per_K": {"300 K": [-771, -573, -376, -191], "600 K": [-768, -664, -467, -270], "900 K": [505, 180, -469, -302]}, "seebeck_coefficient_with_scattering_by_density_of_states_microvolt_per_K": {"300 K": [-669, -471, -275, -97], "600 K": [-610, -595, -398, -203], "900 K": [546, 371, -394, -256]}, "seebeck_coefficient_by_axis_microvolt_per_K": {"best conducting": {"300 K": [-766, -568, -371, -183], "600 K": [-836, -659, -460, -264], "900 K": [543, 270, -489, -299]}, "second": {"300 K": [-763, -565, -368, -182], "600 K": [-734, -656, -459, -262], "900 K": [587, 313, -452, -294]}, "third": {"300 K": [-840, -642, -446, -260], "600 K": [-674, -706, -510, -311], "900 K": [79, -257, -458, -327]}}, "conductivity_over_relaxation_time_1e18_per_ohm_m_s": {"300 K": [0.0028, 0.028, 0.27, 2.3], "600 K": [0.0011, 0.011, 0.11, 1.0], "900 K": [0.028, 0.02, 0.065, 0.61]}, "conductivity_over_relaxation_time_by_axis_1e18_per_ohm_m_s": {"best conducting": {"300 K": [0.0039, 0.039, 0.39, 3.2], "600 K": [0.0015, 0.014, 0.14, 1.3], "900 K": [0.042, 0.028, 0.083, 0.79]}, "second": {"300 K": [0.0037, 0.037, 0.36, 3.0], "600 K": [0.0014, 0.013, 0.13, 1.2], "900 K": [0.031, 0.019, 0.079, 0.73]}, "third": {"300 K": [0.00076, 0.0076, 0.076, 0.73], "600 K": [0.00053, 0.0047, 0.046, 0.45], "900 K": [0.0098, 0.012, 0.034, 0.32]}}, "undoped_seebeck_coefficient_microvolt_per_K": {"600 K": 724, "900 K": 526}, "undoped_seebeck_coefficient_with_scattering_by_density_of_states_microvolt_per_K": {"600 K": 800, "900 K": 553}, "undoped_seebeck_coefficient_by_axis_microvolt_per_K": {"best conducting": {"600 K": 780, "900 K": 558}, "second": {"600 K": 862, "900 K": 597}, "third": {"600 K": -211, "900 K": 138}}, "undoped_conductivity_over_relaxation_time_1e18_per_ohm_m_s": {"600 K": 0.00069, "900 K": 0.03}, "undoped_conductivity_over_relaxation_time_by_axis_1e18_per_ohm_m_s": {"best conducting": {"600 K": 0.0011, "900 K": 0.046}, "second": {"600 K": 0.00081, "900 K": 0.034}, "third": {"600 K": 0.00018, "900 K": 0.0099}}, "undoped_carriers_of_each_sign_per_cm3": {"600 K": 8.7e+16, "900 K": 5.5e+18}, "fermi_level_above_the_conduction_band_bottom_eV": {"300 K": [-0.17, -0.11, -0.05, 0.01], "600 K": [-0.43, -0.31, -0.19, -0.07], "900 K": [-0.56, -0.5, -0.34, -0.16]}, "conductivity_mass_in_electron_masses": {"300 K": [10, 10, 10, 12], "600 K": [26, 26, 26, 28], "900 K": [44, 44, 44, 46]}, "seebeck_mass_in_electron_masses": {"300 K": [8.6, 8.6, 8.7, 8.9], "600 K": [8.8, 8.8, 8.8, 8.6], "900 K": [7.6, 7.6, 7.6, 7.5]}, "highest_power_factor_over_relaxation_time_1e10_W_per_m_K2_s": {"300 K": 8.5, "600 K": 7.3, "900 K": 5.6}, "doping_at_that_power_factor_per_cm3": {"300 K": 1e+21, "600 K": 1e+21, "900 K": 1e+21}, "seebeck_coefficient_at_that_power_factor_microvolt_per_K": {"300 K": -191, "600 K": -270, "900 K": -302}, "gap_of_these_bands_eV": 1.04}, "structure": {"cell": {"a": 8.079, "b": 6.165, "c": 5.184, "beta": 116.81}, "sites": [["Ag", "2a", 0, 0, 0], ["V", "2d", 0, 0.5, 0.5], ["F", "4i", 0.271, 0, 0.4714], ["F", "8j", 0.0702, 0.2954, 0.7736]], "relaxed_in": "r²SCAN", "starting_structure": "a calculated one, made by putting other elements into a structure from the Materials Project or the Crystallography Open Database and relaxing it with the learned potential PET-OMat"}, "ground_state": {"method": "r²SCAN", "program": "dft", "energy_above_hull_meV_per_atom": 9, "magnetic_order": "none"}, "notes_on_the_results": {"notes": ["The undoped crystal's own electrons and holes change the coefficient by 10 μV/K or more up to 10¹⁸ per cm³ at 600 K and up to 10²⁰ at 900 K, and the second set's often at heavier doping and lower temperature too. Those values, of which some even have their sign reversed, hang on the gap, and on giving electrons and holes the same relaxation time. r²SCAN usually makes a gap too narrow. HSE06 gives these bands a gap of 2.10 eV.", "The electrons are so heavy that they may hop rather than move in bands, which the calculation assumes.", "The bands have a gap of 1.04 eV, against a gap of 1.10 eV without spin–orbit coupling.", "Within 0.3 eV of their bottom, the conduction bands have minima at the zone-boundary point k = (1, 0, −0.5) (one valley), at the zone-boundary point k = (0, 0, 0.5) (one valley, 0.05 eV higher), at the zone-boundary point k = (0, 0, 0.5) (one valley, 0.10 eV higher), at the zone-boundary point k = (0.5, 0.5, 0) (one valley, 0.12 eV higher) and further off at other points. Here k is in the reciprocal axes of the conventional cell. Valleys with a barrier of under 15 meV between them count as one.", "The undoped values hang on the gap, and the coefficient above all on the assumption that electrons and holes have the same relaxation time. At 600 K they hold only for a perfect crystal, since a real one's defects can outnumber so few carriers. At 600 K the coefficient can be tens of μV/K off, since the sums count no state over 18 kT from the Fermi level. At 300 K the gap is too wide for the sums to give them.", "The highest power factor is sought among the dopings of 10¹⁷ to 10²¹ per cm³ that give the coefficient the carriers' own sign, and leave the Fermi level within 0.5 eV of the gap. At 300, 600 and 900 K it is still rising at one of those limits.", "The remaining notes are on the crystal's structure and ground state.", "The crystal's relaxation moved far from the starting structure.", "The crystal lies 9 meV per atom above another structure of this formula, one from Alexandria in space group R-3."]}, "run_times": {"this_property": ["r²SCAN+SOC single point with band energies, 2 runs (8 atoms, 80 k-points): 9 s (bands at 180 k-points) and 11 s (bands at 100 k-points) on 16 vCPUs (AMD EPYC).", "BoltzTraP2, band interpolation and Boltzmann transport (8 atoms, 8 bands, 244 irreducible k-points): 5 s on 4 vCPUs (Intel Xeon).", "BoltzTraP2, band interpolation and search for valleys (8 atoms, 8 bands, 244 irreducible k-points): 2 s on 4 vCPUs (Intel Xeon).", "Together these used 5.8 vCPU-minutes."]}}